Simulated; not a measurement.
{"series": "Responses to fields and strains: Hf0.5Zr0.5O2 with 2 X on cation sites, in a cell of 32 formula units, as a (001) film at +2% strain", "what_changes": "the element X", "about": "These values are gathered from the members' own records, and the series may have further members that aren't given here. A pair of members is compared in the methods that have both. The methods disagree on it if two put it in opposite orders, each by more than any stated margin, and it's otherwise too close to tell if one is within that margin. Signs are counted likewise. A percentage is null where the mean size is within the margin. Agreement between methods doesn't show that they're right.", "quantities": [{"quantity": "the polar phase's static permittivity normal to the film", "methods_and_checks": ["DFT, for one domain at 0 K, from structures that the learned potential PET-MAD proposed. Each functional has its own relaxations. Against measurements, the static permittivity of stress-free cells in r²SCAN+rVV10 had errors of −31 to +145% (8 values) in HfO2 and its alloys and −11 to +27% (6 values) in ZrO2 and its alloys."], "members": [{"member": "Si", "note": "No value in r²SCAN+rVV10. It distorted past our own limits for counting it as that phase, or changed its variant."}, {"member": "Ge", "r²SCAN+rVV10": 29.4, "PBEsol": 30.2, "LDA": 27.4}, {"member": "Ce", "r²SCAN+rVV10": 27.5, "r²SCAN": 28.8, "PBEsol": 28.6, "LDA": 26.4}, {"member": "Ti", "r²SCAN+rVV10": 28.6, "r²SCAN": 30.6, "PBEsol": 29.7, "LDA": 27.6}, {"member": "Sn", "r²SCAN+rVV10": 26.5, "r²SCAN": 28.0, "PBEsol": 27.6, "LDA": 25.6}], "agreement": {"margin": 0.3, "all methods": {"on_each_member's_sign": {"agree": 4, "disagree": 0}, "on_each_pair's_order": {"agree": 5, "disagree": 0, "too_close_to_tell": 1}}, "PBEsol against r²SCAN+rVV10": {"on_each_member's_sign": {"agree": 4, "disagree": 0}, "on_each_pair's_order": {"agree": 6, "disagree": 0}, "mean_difference": 1.03, "mean_absolute_difference_as_percent_of_the_mean_size": 3.7, "mean_absolute_difference_in_changes_between_members_as_percent_of_their_mean_size": 9.2}, "LDA against r²SCAN+rVV10": {"on_each_member's_sign": {"agree": 4, "disagree": 0}, "on_each_pair's_order": {"agree": 5, "disagree": 0, "too_close_to_tell": 1}, "mean_difference": -1.25, "mean_absolute_difference_as_percent_of_the_mean_size": 4.5, "mean_absolute_difference_in_changes_between_members_as_percent_of_their_mean_size": 34.7}, "r²SCAN against r²SCAN+rVV10": {"on_each_member's_sign": {"agree": 3, "disagree": 0}, "on_each_pair's_order": {"agree": 3, "disagree": 0}, "mean_difference": 1.6, "mean_absolute_difference_as_percent_of_the_mean_size": 5.8, "mean_absolute_difference_in_changes_between_members_as_percent_of_their_mean_size": 33.3}}}, {"quantity": "the polar phase's e33, in C/m²", "methods_and_checks": ["DFT, for one domain at 0 K, from structures that the learned potential PET-MAD proposed. Each functional has its own relaxations. Signs are for an axis along the polarisation, as counted from the fluorite structure. This quantity wasn't checked against measurements in HfO2 or ZrO2."], "members": [{"member": "Si", "note": "No value in r²SCAN+rVV10. It distorted past our own limits for counting it as that phase, or changed its variant."}, {"member": "Ge", "r²SCAN+rVV10": -2.45, "PBEsol": -2.32, "LDA": -2.24}, {"member": "Ce", "r²SCAN+rVV10": -2.24, "r²SCAN": -2.18, "PBEsol": -2.14, "LDA": -2.25}, {"member": "Ti", "r²SCAN+rVV10": -2.26, "r²SCAN": -2.31, "PBEsol": -2.15, "LDA": -2.47}, {"member": "Sn", "r²SCAN+rVV10": -2.41, "r²SCAN": -2.41, "PBEsol": -2.33, "LDA": -2.47}], "agreement": {"margin": 0.015, "all methods": {"on_each_member's_sign": {"agree": 4, "disagree": 0}, "on_each_pair's_order": {"agree": 1, "disagree": 2, "too_close_to_tell": 3}}, "PBEsol against r²SCAN+rVV10": {"on_each_member's_sign": {"agree": 4, "disagree": 0}, "on_each_pair's_order": {"agree": 4, "disagree": 0, "too_close_to_tell": 2}, "mean_difference": 0.105, "mean_absolute_difference_as_percent_of_the_mean_size": 4.5, "mean_absolute_difference_in_changes_between_members_as_percent_of_their_mean_size": 20.5}, "LDA against r²SCAN+rVV10": {"on_each_member's_sign": {"agree": 4, "disagree": 0}, "on_each_pair's_order": {"agree": 2, "disagree": 2, "too_close_to_tell": 2}, "mean_difference": -0.0175, "mean_absolute_difference_as_percent_of_the_mean_size": 5.2, "mean_absolute_difference_in_changes_between_members_as_percent_of_their_mean_size": 167.9}, "r²SCAN against r²SCAN+rVV10": {"on_each_member's_sign": {"agree": 3, "disagree": 0}, "on_each_pair's_order": {"agree": 3, "disagree": 0}, "mean_difference": 0.00333, "mean_absolute_difference_as_percent_of_the_mean_size": 1.6, "mean_absolute_difference_in_changes_between_members_as_percent_of_their_mean_size": 64.7}}}, {"quantity": "the polar phase's d33 with its plane clamped, in pm/V", "methods_and_checks": ["DFT, for one domain at 0 K, from structures that the learned potential PET-MAD proposed. Each functional has its own relaxations. Signs are for an axis along the polarisation, as counted from the fluorite structure. This quantity wasn't checked against measurements in HfO2 or ZrO2."], "members": [{"member": "Si", "note": "No value in r²SCAN+rVV10. It distorted past our own limits for counting it as that phase, or changed its variant."}, {"member": "Ge", "note": "Its own record lists a doubt. The polar phase's softest strain has a modulus of 28 GPa in r²SCAN+rVV10, 25 GPa in PBEsol and 47 GPa in LDA, so the constants d that involve it are uncertain.", "r²SCAN+rVV10": -7.3, "PBEsol": -7.34, "LDA": -6.41}, {"member": "Ce", "r²SCAN+rVV10": -6.52, "r²SCAN": -6.31, "PBEsol": -6.47, "LDA": -6.61}, {"member": "Ti", "note": "Its own record lists a doubt. The polar phase's softest strain has a modulus of 56 GPa in r²SCAN+rVV10, 38 GPa in r²SCAN, 53 GPa in PBEsol and 63 GPa in LDA, so the constants d that involve it are uncertain.", "r²SCAN+rVV10": -6.42, "r²SCAN": -6.71, "PBEsol": -6.4, "LDA": -7.3}, {"member": "Sn", "r²SCAN+rVV10": -6.94, "r²SCAN": -6.96, "PBEsol": -6.98, "LDA": -7.22}], "agreement": {"margin": 0.05, "all methods": {"on_each_member's_sign": {"agree": 4, "disagree": 0}, "on_each_pair's_order": {"agree": 1, "disagree": 5}}, "PBEsol against r²SCAN+rVV10": {"on_each_member's_sign": {"agree": 4, "disagree": 0}, "on_each_pair's_order": {"agree": 6, "disagree": 0}, "mean_difference": -0.0025, "mean_absolute_difference_as_percent_of_the_mean_size": 0.6, "mean_absolute_difference_in_changes_between_members_as_percent_of_their_mean_size": 10.8}, "LDA against r²SCAN+rVV10": {"on_each_member's_sign": {"agree": 4, "disagree": 0}, "on_each_pair's_order": {"agree": 1, "disagree": 5}, "mean_difference": -0.09, "mean_absolute_difference_as_percent_of_the_mean_size": 7.9, "mean_absolute_difference_in_changes_between_members_as_percent_of_their_mean_size": 179.7}, "r²SCAN against r²SCAN+rVV10": {"on_each_member's_sign": {"agree": 3, "disagree": 0}, "on_each_pair's_order": {"agree": 2, "disagree": 1}, "mean_difference": -0.0333, "mean_absolute_difference_as_percent_of_the_mean_size": 2.6, "mean_absolute_difference_in_changes_between_members_as_percent_of_their_mean_size": 96.2}}}, {"quantity": "the tetragonal phase's static permittivity normal to the film, with its fourfold axis in the film's plane", "methods_and_checks": ["DFT, for one domain at 0 K, from structures that the learned potential PET-MAD proposed. Each functional has its own relaxations. Against measurements, the static permittivity of stress-free cells in r²SCAN+rVV10 had errors of −31 to +145% (8 values) in HfO2 and its alloys and −11 to +27% (6 values) in ZrO2 and its alloys."], "members": [{"member": "Si", "note": "In every method the tetragonal cell has distorted with the cell's own period, and only 3 to 10% of the Hf and Zr that could have eight bonds keep them. That can halve its permittivity.", "r²SCAN+rVV10": 28.8, "r²SCAN": 23.8, "PBEsol": 24.5, "LDA": 25.8}, {"member": "Ge", "note": "In every method the tetragonal cell has distorted with the cell's own period, and only 0 to 7% of the Hf and Zr that could have eight bonds keep them. That can halve its permittivity.", "r²SCAN+rVV10": 26.1, "r²SCAN": 23.9, "PBEsol": 24.9, "LDA": 25.4}], "agreement": {"margin": 0.2, "all methods": {"on_each_member's_sign": {"agree": 2, "disagree": 0}, "on_each_pair's_order": {"agree": 0, "disagree": 1}}, "r²SCAN against r²SCAN+rVV10": {"on_each_member's_sign": {"agree": 2, "disagree": 0}, "on_each_pair's_order": {"agree": 0, "disagree": 0, "too_close_to_tell": 1}, "mean_difference": -3.6, "mean_absolute_difference_as_percent_of_the_mean_size": 13.1, "mean_absolute_difference_in_changes_between_members_as_percent_of_their_mean_size": 103.7}, "PBEsol against r²SCAN+rVV10": {"on_each_member's_sign": {"agree": 2, "disagree": 0}, "on_each_pair's_order": {"agree": 0, "disagree": 1}, "mean_difference": -2.75, "mean_absolute_difference_as_percent_of_the_mean_size": 10.0, "mean_absolute_difference_in_changes_between_members_as_percent_of_their_mean_size": 114.8}, "LDA against r²SCAN+rVV10": {"on_each_member's_sign": {"agree": 2, "disagree": 0}, "on_each_pair's_order": {"agree": 1, "disagree": 0}, "mean_difference": -1.85, "mean_absolute_difference_as_percent_of_the_mean_size": 6.7, "mean_absolute_difference_in_changes_between_members_as_percent_of_their_mean_size": 85.2}}}, {"quantity": "the monoclinic phase's static permittivity normal to the film, with its long axis (when stress-free) in the film's plane and its twofold axis in the film's plane", "methods_and_checks": ["DFT, for one domain at 0 K, from structures that the learned potential PET-MAD proposed. Each functional has its own relaxations. Against measurements, the static permittivity of stress-free cells in r²SCAN+rVV10 had errors of −31 to +145% (8 values) in HfO2 and its alloys and −11 to +27% (6 values) in ZrO2 and its alloys."], "members": [{"member": "Si", "r²SCAN+rVV10": 20.1, "r²SCAN": 20.6, "PBEsol": 21.0, "LDA": 20.0}, {"member": "Ge", "r²SCAN+rVV10": 21.3, "r²SCAN": 21.6, "PBEsol": 22.2, "LDA": 21.0}, {"member": "Ce", "r²SCAN+rVV10": 21.9, "r²SCAN": 22.3, "PBEsol": 22.9, "LDA": 21.8}, {"member": "Ti", "r²SCAN+rVV10": 22.9, "r²SCAN": 23.6, "PBEsol": 23.9, "LDA": 22.5}, {"member": "Sn", "r²SCAN+rVV10": 21.0, "r²SCAN": 21.6, "PBEsol": 22.0, "LDA": 20.8}], "agreement": {"margin": 0.2, "all methods": {"on_each_member's_sign": {"agree": 5, "disagree": 0}, "on_each_pair's_order": {"agree": 9, "disagree": 0, "too_close_to_tell": 1}}, "r²SCAN against r²SCAN+rVV10": {"on_each_member's_sign": {"agree": 5, "disagree": 0}, "on_each_pair's_order": {"agree": 9, "disagree": 0, "too_close_to_tell": 1}, "mean_difference": 0.5, "mean_absolute_difference_as_percent_of_the_mean_size": 2.3, "mean_absolute_difference_in_changes_between_members_as_percent_of_their_mean_size": 15.4}, "PBEsol against r²SCAN+rVV10": {"on_each_member's_sign": {"agree": 5, "disagree": 0}, "on_each_pair's_order": {"agree": 9, "disagree": 0, "too_close_to_tell": 1}, "mean_difference": 0.96, "mean_absolute_difference_as_percent_of_the_mean_size": 4.5, "mean_absolute_difference_in_changes_between_members_as_percent_of_their_mean_size": 4.6}, "LDA against r²SCAN+rVV10": {"on_each_member's_sign": {"agree": 5, "disagree": 0}, "on_each_pair's_order": {"agree": 9, "disagree": 0, "too_close_to_tell": 1}, "mean_difference": -0.22, "mean_absolute_difference_as_percent_of_the_mean_size": 1.0, "mean_absolute_difference_in_changes_between_members_as_percent_of_their_mean_size": 12.3}}}]}